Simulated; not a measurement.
{"formula": "Co2Ni8Ge", "space_group": "C2/m", "property": "relaxed structure and formation energy", "method": {"name": "r²SCAN", "program": "dft", "known_error": "On magnetic metals in our tests, it missed measured formation enthalpies by 0.08 eV per atom and volumes by 2% on average. Its competing phases and elements may have used any of our builds. Put on one zero, their energies agreed within 0.13 meV per atom in nine of ten, but about one magnetic run in fifty ended in another state."}, "notes": ["A learned potential took the relaxation's first steps, and DFT finished it. No distortion of lower symmetry was looked for, except any that an order of spins or orbitals brings, so the crystal may be unstable against one.", "The hull is built from a list of measured and predicted phases of these elements, in the same method. Most of those were relaxed by a learned potential and then loosely by DFT, which in a few left the potential's cell as it was.", "In our tests the cohesive energies of 22 transition metals missed by 0.4 eV per atom on average, and a compound carries its elements' errors in proportion.", "The states at the Fermi level are averaged over about 0.1 eV.", "A label such as Ni1 counts that element's sites, in the structure's order.", "The formation energy is relative to ferromagnetic fcc Co (lower in r²SCAN than its usual form), ferromagnetic fcc Ni and diamond Ge.", "Our list of phases has no other structure of this formula, so none was compared.", "r²SCAN puts the magnetic metals Cr, Fe and Co too low in energy beside many of their compounds, so one that has been made can seem unstable, most of all where that element is among its competing phases. In our tests, the formation energies of CoSb, Co₂P, Zr₂Co, HfCo₂, FeGe, FeSi and Cr₃Si lay about 0.1 to 0.2 eV per atom above measured ones, but those of Pt's alloys with Cr or Fe (CrPt₃, FePt, FePt₃ and Fe₃Pt) lay about as far below.", "r²SCAN can give a metal moments that are too large, or that the real one lacks, and can choose the wrong order."], "structure": {"cell": {"a": 12.67, "b": 3.524, "c": 5.469, "beta": 103.96}, "sites": [["Co", "4i", 0.2728, 0, 0.3675], ["Ni", "4i", 0.0912, 0, 0.4535], ["Ni", "4i", 0.1835, 0, 0.9105], ["Ni", "4i", 0.3617, 0, 0.8138], ["Ni", "4i", 0.4522, 0, 0.2747], ["Ge", "2a", 0, 0, 0]], "relaxed_in": "r²SCAN", "before_relaxation": {"source": "a calculated one from the Alexandria database", "space_group": "C2/m", "cell": {"a": 12.78, "b": 3.547, "c": 5.57, "beta": 104.72}, "sites": [["Co", "4i", 0.2732, 0, 0.367], ["Ni", "4i", 0.0926, 0, 0.4561], ["Ni", "4i", 0.1834, 0, 0.9116], ["Ni", "4i", 0.3607, 0, 0.813], ["Ni", "4i", 0.4534, 0, 0.2742], ["Ge", "2a", 0, 0, 0]]}}, "values": {"formation_energy_eV_per_atom": -0.057, "energy_above_hull_meV_per_atom": 41, "cohesive_energy_eV_per_atom": 4.65, "band_gap_eV": 0.0, "states_at_fermi_level_per_eV_per_atom": 0.93, "unenhanced_sommerfeld_coefficient_mJ_per_K2_per_mol_of_atoms": 2.18, "density_g_per_cm3": 9.25, "volume_Å3_per_atom": 10.77, "magnetic_order": "ferromagnetic", "kind_of_order_is_decided_in_this_method": true, "net_moment_μB_per_formula_unit": 8.26, "dimensions_of_bonding": 3, "is_polar": false, "nearest_neighbours_Å": {"Co–Ni": 2.43, "Ni–Ni": 2.44, "Ni–Ge": 2.47}, "neighbours": {"Co": "10 Ni at 2.43 to 2.49 Å and 2 Co at 2.44 Å [cuboctahedron]", "Ni1": "8 Ni at 2.45 to 2.52 Å, 3 Co (1 at 2.46 and 2 at 2.49 Å) and 1 Ge at 2.47 Å [cuboctahedron]", "Ni2": "8 Ni at 2.44 to 2.50 Å, 3 Co at 2.48 Å and 1 Ge at 2.49 Å [cuboctahedron]", "Ni3": "3 Co (1 at 2.43 and 2 at 2.49 Å), 7 Ni at 2.44 to 2.52 Å and 2 Ge at 2.52 Å [cuboctahedron]", "Ni4": "1 Co at 2.44 Å, 9 Ni at 2.45 to 2.52 Å and 2 Ge at 2.48 Å [cuboctahedron]", "Ge": "12 Ni at 2.47 to 2.52 Å [cuboctahedron]"}, "shortest_distances_of_other_pairs_Å": {"Ge–Ge": 3.52, "Co–Ge": 3.55}, "lowest_mixture_of_other_formulas": [{"formula": "Ni3Ge", "space_group": "Pm-3m", "share_of_atoms": 0.364, "formation_energy_eV_per_atom": -0.244, "structure_is_from": "the Materials Project"}, {"formula": "CoNi8", "space_group": "I4/mmm", "share_of_atoms": 0.351, "formation_energy_eV_per_atom": -0.007, "structure_is_from": "Alexandria"}, {"formula": "CoNi", "space_group": "Pmma", "share_of_atoms": 0.286, "formation_energy_eV_per_atom": -0.024, "structure_is_from": "our own calculations"}], "energy_above_that_mixture_meV_per_atom": 41}, "notes_on_the_results": {"notes": ["The relaxed crystal is itself among the listed phases, one from Alexandria."]}, "run_times": {"relaxation_and_ground_state": ["The learned potential PET-OMat, first guess at the structure, which DFT may not use (11 atoms): 7 s on 4 vCPUs (AMD EPYC).", "r²SCAN single point (11 atoms, 80 k-points, spin-polarised): 11 s on 4 vCPUs (Intel Xeon 6975P-C).", "r²SCAN single point (11 atoms, 800 k-points, spin-polarised): 19 s on 16 vCPUs (AMD EPYC).", "r²SCAN relaxation (11 atoms, 360 k-points, spin-polarised, 6 steps): 36 s on 16 vCPUs (Intel Xeon).", "r²SCAN single point (11 atoms, 392 k-points, light settings): 19 s on 4 vCPUs (AMD EPYC).", "r²SCAN single point, 20 runs (spin-polarised): from 12 s (11 atoms, 432 k-points, light settings) to 1.9 min (44 atoms, 192 k-points) on 16 vCPUs, summing to 12 min.", "r²SCAN relaxation, 4 runs (spin-polarised): from 36 s (22 atoms, 168 k-points, 5 steps) to 4.2 min (44 atoms, 192 k-points, 4 steps) on 16 vCPUs (AMD EPYC), summing to 7.4 min.", "r²SCAN single point with band energies, 2 runs (11 atoms, 800 k-points, bands at 241 k-points, spin-polarised): 4 s each on one H100 GPU.", "Together these used 5.5 vCPU-hours and 8 s of an H100."]}}